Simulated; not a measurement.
{"formula": "BaAgScTe3", "space_group": "P2_1/m", "property": "phonon spectrum", "method": {"name": "harmonic phonons by finite displacements in r²SCAN+rVV10", "program": "The DFT code for the forces and phonopy 4.13 for the interpolation, with our own scripts for the force constants and sums", "known_error": "In our tests of r²SCAN on insulators without moments, the highest optical frequency at Γ, without any longitudinal shift, was typically 1.3% from the measured one (91 crystals) and the entropy at 298 K 1.2% (62), with nine in ten within about 6 and 4%, but one soft polar mode was 30% too low."}, "notes": ["The force constants are from frozen waves at 8 distinct wavevectors, on a superlattice that is at least 8 Å across.", "The LO–TO splitting is from Born charges and ε∞ found by perturbation theory with r²SCAN.", "The optical frequencies at Γ are without the shift of the longitudinal modes.", "On a superlattice under 10 Å across the displacements may be off by 5% or more, since it has few of the long waves on which they rest.", "The sums over the modes are given whether or not the crystal survives to each temperature, and leave out anharmonicity and thermal expansion.", "An instability between the calculated wavevectors could be missed, as could a weak one to a uniform strain.", "The Debye temperature is that of a Debye spectrum with the same mean frequency, and can lie far from the usual one, which rests on the sound waves.", "The dispersion's lines are in the reciprocal axes of the conventional cell, and run from Γ up to the wave that doubles the primitive cell. A point with * is interpolated, which is least sure for the lowest branches, and can make a real mode imaginary. At ζ = 0 the longitudinal modes have their shift for that direction. On a superlattice under 10 Å across, a low mode with * can be off by half or more, as one was in our test of HfVGe.", "Wavevectors q are in the reciprocal axes of the conventional cell.", "The values leave out spin–orbit coupling.", "The remaining notes are on the crystal's structure and ground state.", "r²SCAN+rVV10 puts Cu's and Ag's filled d levels too high, so such a compound's gap is typically 0.6 to 1.1 eV too narrow, and can close.", "With spin–orbit coupling a gap in r²SCAN+rVV10 is usually too narrow, so it needn't be nearer the real one than the gap without."], "structure": {"cell": {"a": 8.789, "b": 4.396, "c": 10.037, "beta": 106.37}, "sites": [["Ag", "2e", 0.0779, 0.25, 0.0875], ["Ba", "2e", 0.2126, 0.25, 0.7603], ["Sc", "2e", 0.6805, 0.25, 0.6571], ["Te", "2e", 0.104, 0.25, 0.3727], ["Te", "2e", 0.549, 0.25, 0.3536], ["Te", "2e", 0.735, 0.25, 0.9583]], "relaxed_in": "r²SCAN+rVV10", "starting_structure": "a calculated one from the Alexandria database"}, "values": {"has_imaginary_modes": false, "highest_frequency_cm-1": 239, "optical_frequencies_at_gamma_cm-1": [33, 41, 45, 50, 52, 64, 65, 72, 79, 85, 89, 90, 91, 98, 99, 102, 103, 104, 111, 112, 115, 118, 124, 127, 128, 132, 136, 154, 155, 186, 197, 213, 226], "highest_longitudinal_frequency_at_gamma_cm-1": 239, "frequencies_at_zone_boundary_cm-1": {"q = (1/2, 0, 1/2)": [14, 34, 37, 44, 54, 56, 56, 56, 63, 64, 67, 76, 80, 81, 84, 85, 92, 95, 102, 108, 109, 111, 114, 115, 117, 126, 127, 130, 134, 144, 153, 155, 190, 195, 220, 238], "q = (0, 0, 1/2)": [20, 26, 30, 33, 42, 49, 51, 52, 60, 62, 69, 73, 86, 87, 90, 90, 98, 99, 102, 103, 105, 113, 113, 118, 119, 126, 127, 127, 132, 139, 153, 155, 205, 206, 216, 230], "q = (1/2, 0, 0)": [24, 32, 33, 37, 49, 56, 60, 60, 61, 67, 71, 72, 74, 76, 82, 86, 95, 95, 101, 109, 110, 111, 113, 117, 123, 126, 128, 129, 135, 136, 153, 155, 195, 207, 216, 231], "q = (1/2, 1/2, 1/2)": [46, 46, 54, 54, 61, 61, 66, 66, 70, 70, 72, 72, 88, 88, 91, 91, 100, 100, 106, 106, 121, 121, 123, 123, 126, 126, 129, 129, 132, 132, 161, 161, 185, 185, 210, 210], "q = (0, 1/2, 1/2)": [47, 47, 52, 52, 56, 56, 68, 68, 70, 70, 73, 73, 82, 82, 93, 93, 99, 99, 105, 105, 120, 120, 124, 124, 125, 125, 129, 129, 133, 133, 161, 161, 182, 182, 216, 216], "q = (1/2, 1/2, 0)": [49, 49, 52, 52, 63, 63, 64, 64, 69, 69, 76, 76, 86, 86, 90, 90, 97, 97, 109, 109, 118, 118, 122, 122, 126, 126, 129, 129, 133, 133, 161, 161, 181, 181, 211, 211], "q = (0, 1/2, 0)": [49, 49, 51, 51, 58, 58, 64, 64, 72, 72, 73, 73, 81, 81, 93, 93, 98, 98, 110, 110, 117, 117, 121, 121, 128, 128, 131, 131, 133, 133, 161, 161, 186, 186, 211, 211]}, "dispersion_cm-1": {"(ζ, 0, 0)": {"ζ = 0": [0, 0, 0, 35, 41, 45, 50, 52, 64, 65, 72, 79, 85, 89, 90, 91, 99, 102, 103, 104, 107, 111, 115, 118, 120, 126, 127, 128, 132, 136, 154, 155, 197, 206, 213, 230], "ζ = 1/4*": [17, 22, 22, 36, 46, 50, 52, 54, 65, 65, 72, 77, 79, 83, 85, 88, 99, 101, 102, 105, 108, 112, 113, 117, 122, 126, 126, 130, 134, 136, 153, 155, 196, 206, 214, 230], "ζ = 1/2": [24, 32, 33, 37, 49, 56, 60, 60, 61, 67, 71, 72, 74, 76, 82, 86, 95, 95, 101, 109, 110, 111, 113, 117, 123, 126, 128, 129, 135, 136, 153, 155, 195, 207, 216, 231]}, "(0, ζ, 0)": {"ζ = 0": [0, 0, 0, 33, 41, 45, 50, 52, 64, 65, 72, 79, 85, 90, 90, 91, 99, 99, 102, 104, 105, 111, 112, 115, 118, 124, 127, 128, 132, 136, 154, 186, 197, 211, 213, 226], "ζ = 1/4*": [33, 36, 46, 52, 52, 56, 63, 64, 68, 73, 74, 79, 81, 82, 85, 87, 95, 96, 108, 110, 111, 113, 115, 121, 121, 122, 126, 128, 133, 135, 170, 184, 184, 193, 209, 216], "ζ = 1/2": [49, 49, 51, 51, 58, 58, 64, 64, 72, 72, 73, 73, 81, 81, 93, 93, 98, 98, 110, 110, 117, 117, 121, 121, 128, 128, 131, 131, 133, 133, 161, 161, 186, 186, 211, 211]}, "(0, 0, ζ)": {"ζ = 0": [0, 0, 0, 33, 41, 45, 50, 52, 64, 65, 72, 82, 85, 89, 90, 91, 99, 99, 102, 103, 104, 111, 115, 116, 119, 127, 127, 128, 135, 136, 154, 155, 197, 207, 213, 237], "ζ = 1/4*": [13, 17, 29, 30, 41, 42, 51, 53, 63, 64, 69, 80, 86, 89, 89, 90, 98, 99, 102, 103, 104, 111, 115, 117, 119, 126, 127, 128, 133, 138, 153, 155, 200, 206, 214, 234], "ζ = 1/2": [20, 26, 30, 33, 42, 49, 51, 52, 60, 62, 69, 73, 86, 87, 90, 90, 98, 99, 102, 103, 105, 113, 113, 118, 119, 126, 127, 127, 132, 139, 153, 155, 205, 206, 216, 230]}}, "density_of_states": {"bin_width_cm-1": 20, "percent_of_modes": [0, 4, 13, 17, 13, 18, 17, 1, 4, 5, 5, 1]}, "mean_frequency_cm-1": 106, "mean_frequency_by_element_cm-1": {"Ag": 83, "Ba": 81, "Sc": 173, "Te": 99}, "debye_temperature_of_the_mean_frequency_K": 203, "widest_gap_cm-1": 9, "branch_groups": [{"branches": 30, "range_cm-1": [0, 144], "kinetic_energy_percent": {"Te": 57, "Ag": 20, "Ba": 20}}, {"branches": 6, "range_cm-1": [153, 239], "kinetic_energy_percent": {"Sc": 83, "Te": 15}}], "zero_point_energy_meV_per_atom": 19.7, "vibrational_free_energy_meV_per_atom": {"50 K": 18, "100 K": 11, "200 K": -18, "298 K": -59, "600 K": -230, "1000 K": -515}, "vibrational_entropy_J_per_K_mol_atoms": {"50 K": 8.1, "100 K": 19.9, "200 K": 35.3, "298 K": 44.8, "600 K": 62.0, "1000 K": 74.7}, "isochoric_heat_capacity_J_per_K_mol_atoms": {"50 K": 13.0, "100 K": 20.3, "200 K": 23.6, "298 K": 24.3, "600 K": 24.8, "1000 K": 24.9}, "isochoric_specific_heat_at_298_K_J_per_g_K": 0.217, "mean_on_site_force_constant_N_per_m": {"Ag": 52, "Ba": 59, "Sc": 85, "Te": 84}, "rms_displacement_along_one_axis_at_298_K_Å": {"Ag": 0.14, "Ba": 0.115, "Sc": 0.108, "Te": 0.107}, "rms_displacement_along_one_axis_at_0_K_Å": {"Ag": 0.048, "Ba": 0.042, "Sc": 0.051, "Te": 0.04}, "rms_displacement_by_axis_at_298_K_Å": {"Ag": {"a": 0.158, "b": 0.132, "c": 0.127}, "Ba": {"a": 0.121, "b": 0.096, "c": 0.118}, "Sc": {"a": 0.109, "b": 0.103, "c": 0.11}, "Te": {"a": 0.115, "b": 0.1, "c": 0.104}}}, "ground_state": {"method": "r²SCAN+rVV10", "program": "dft", "energy_above_hull_meV_per_atom": 0, "magnetic_order": "none"}, "notes_on_the_results": {"notes": ["The zone's boundary is listed only where a wave doubles the cell. The softest mode there has 61% of its kinetic energy on Te and 24% on Ag."]}, "run_times": {"this_property": ["r²SCAN+rVV10 single point, 97 runs: from 21 s (12 atoms, 192 k-points) to 3.8 min (24 atoms, 96 k-points) on 16 vCPUs, summing to 2.7 h.", "r²SCAN DFPT permittivity and Born charges with their ground state (12 atoms, 120 k-points, further k-points of its own for the field's response): 2.8 min on 16 vCPUs (AMD EPYC).", "phonopy, phonon spectrum and thermal properties from given force constants (12 atoms): 5 s on 4 vCPUs (Intel Xeon).", "phonopy, phonon density of states from given force constants (12 atoms): 2 s on 4 vCPUs (Intel Xeon).", "phonopy, phonon dispersion from given force constants (12 atoms): 1 s on 4 vCPUs (Intel Xeon).", "Together these used 43 vCPU-hours."]}}